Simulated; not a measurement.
{"formula": "TaNb2Au", "space_group": "P4mm", "property": "Mössbauer parameters", "of": {"nucleus": "197Au"}, "method": {"name": "r²SCAN", "program": "dft", "known_error": "Those of linear gold(I) were 11 to 38% too small, and those of square-planar gold(III) up to 1.9 mm/s off, most of all where the measured one is near zero."}, "notes": ["Spin–orbit coupling is left out, which can move the gradients at and beside Ta and Au. In our tests it moved some heavy elements' by next to nothing, and Bi's in Bi₂Se₃ by over half.", "The line was fitted to shifts from −1.47 to +2.45 mm/s, so one outside that range may be further off."], "structure": {"cell": {"a": 3.376, "c": 6.242}, "sites": [["Ta", "1a", 0, 0, 0], ["Nb", "1a", 0, 0, 0.478], ["Nb", "1b", 0.5, 0.5, 0.2399], ["Au", "1b", 0.5, 0.5, 0.7416]], "relaxed_in": "r²SCAN", "starting_structure": "a calculated one from the Alexandria database"}, "values": {"sites": {"Au": {"isomer_shift_mm_per_s": null, "quadrupole_splitting_mm_per_s": -2.0, "Vzz_1e21_V_per_m2": -18.9, "asymmetry": 0, "Vzz_axis": "along c (towards a neighbouring Nb)"}}}, "ground_state": {"method": "r²SCAN", "program": "dft", "energy_above_hull_meV_per_atom": 62, "magnetic_order": "none"}, "notes_on_the_results": {"notes": ["The parameters are for atoms at rest. Velocities are for the γ ray of 77.3 keV. The splitting has the sign of eQVzz, for the ground level's tabulated quadrupole moment Q of +547 mb (Stone, IAEA, INDC(NDS)-0833, 2021).", "At Au the isomer shift comes out as +4.99 mm/s.", "By Löwdin's projections in the DFT code, Au's d orbitals hold 9.48 electrons, and dxy + dx²−y² − (dxz + dyz)/2 − dz² is +0.05, with z along the axis of Vzz. These counts move charge from anions to cations, so they compare only between sites with like neighbours, and to about 0.03 electron. A positive imbalance makes Vzz more positive, but uneven p orbitals, which aren't counted, often outweigh it.", "The isomer shift is against a source in Pt, from the density at the nucleus by a straight line that is fitted to the measured shifts of 12 sites. It misses those by nearly a fifth of their range, so the shift isn't given as a value."]}, "run_times": {"this_property": ["r²SCAN single point with electric field gradients (4 atoms, 13,824 k-points): 3.3 min on 4 vCPUs (Intel Xeon).", "r²SCAN single point with electric field gradients on a coarser k-mesh as a check (4 atoms, 5,202 k-points): 1.9 min on 4 vCPUs (Intel Xeon).", "r²SCAN single point (4 atoms, 3,072 k-points): 62 s on 4 vCPUs (Intel Xeon).", "Together these used 25 vCPU-minutes."]}}